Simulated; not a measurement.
{"formula": "PuFe2AsN", "space_group": "Cmcm", "property": "relaxed structure and formation energy", "method": {"name": "r²SCAN", "program": "dft", "known_error": "On compounds of Pa to Cm in our tests, with or without rVV10, it missed over 50 measured formation enthalpies by 0.07 to 0.08 eV per atom and 147 volumes by 2.2% on average."}, "notes": ["A learned potential took the relaxation's first steps, and DFT finished it. No distortion of lower symmetry was looked for, except any that an order of spins or orbitals brings, so the crystal may be unstable against one.", "The values with spin–orbit coupling rest on a further run, with no atom moved and the spins started along c. All the others leave it out. With Pa to Cm we haven't tested the coupling's effect on the formation energy against measurement, and it can differ much between functionals and between programs.", "The hull is built from a list of measured and predicted phases of these elements, in the same method. Most of those were relaxed by a learned potential and then loosely by DFT, which in a few left the potential's cell as it was.", "In our tests the cohesive energies of 22 transition metals missed by 0.4 eV per atom on average, and a compound carries its elements' errors in proportion.", "In our tests the cohesive energies of Th to Cm missed by up to 1 eV per atom.", "The density takes Pu's mass number as 244.", "The states at the Fermi level are averaged over about 0.1 eV.", "Our list of phases has no other structure of this formula, so none was compared.", "A partly filled 5f shell has several states in r²SCAN, and a calculation can end in one that is up to 0.1 eV per atom above the lowest, with another gap and another ranking of the magnetic orders. In our tests, r²SCAN's volumes for metals with moments on plutonium ran from 6% too small to 10% too large.", "The moments on plutonium are the spins alone, without the orbital moment, which opposes the spin and is usually as large or larger. The real moments on plutonium, and their order, may be quite different, and in many such metals they vanish. With five 5f electrons plutonium's real moment is about 1 μB at most, and with six it is zero, so a larger spin here doesn't mean a larger real moment.", "Plutonium has no stable isotope, so this crystal is radioactive.", "DFT can miss strong correlation in the 5f bands of plutonium, so the real states at the Fermi level may be quite different.", "r²SCAN can give a metal moments that are too large, or that the real one lacks, and can choose the wrong order."], "structure": {"cell": {"a": 3.533, "b": 11.164, "c": 7.313}, "sites": [["Pu", "4c", 0, 0.4727, 0.25], ["Fe", "8f", 0, 0.1696, 0.0575], ["As", "4c", 0, 0.7469, 0.25], ["N", "4a", 0, 0, 0]], "relaxed_in": "r²SCAN", "before_relaxation": {"source": "a calculated one from the Alexandria database", "left_out_as_compressed": true, "compared_with": "the relaxed cell, which is over 3% larger"}}, "values": {"formation_energy_eV_per_atom": -0.712, "energy_above_hull_meV_per_atom": 5, "cohesive_energy_eV_per_atom": 4.76, "band_gap_eV": 0.0, "states_at_fermi_level_per_eV_per_atom": 0.74, "unenhanced_sommerfeld_coefficient_mJ_per_K2_per_mol_of_atoms": 1.75, "density_g_per_cm3": 10.24, "volume_Å3_per_atom": 14.42, "magnetic_order": "ferrimagnetic", "kind_of_order_is_decided_in_this_method": true, "net_moment_μB_per_formula_unit": 1.12, "formation_energy_with_spin_orbit_eV_per_atom": -0.712, "band_gap_with_spin_orbit_eV": 0.0, "states_at_fermi_level_with_spin_orbit_per_eV_per_atom": 0.69, "dimensions_of_bonding": 3, "is_polar": false, "nearest_neighbours_Å": {"Fe–N": 1.94, "Fe–As": 2.42, "Pu–N": 2.56}, "neighbours": {"Pu": "4 N at 2.56 Å, 3 As (1 at 3.06 and 2 at 3.08 Å), 8 Fe (4 at 3.15 and 4 at 3.27 Å) and 2 Pu at 3.53 Å", "Fe": "1 N at 1.94 Å, 3 As (2 at 2.42 and 1 at 2.43 Å), 3 Fe (2 at 2.66 and 1 at 2.81 Å) and 4 Pu (2 at 3.15 and 2 at 3.27 Å) [FeNAs₃ tetrahedron, angles 94 to 118°]", "As": "6 Fe (4 at 2.42 and 2 at 2.43 Å) and 3 Pu (1 at 3.06 and 2 at 3.08 Å)", "N": "2 Fe at 1.94 Å (180° apart) and 4 Pu at 2.56 Å"}, "lowest_mixture_of_other_formulas": [{"formula": "PuAsN", "space_group": "Imm2", "share_of_atoms": 0.476, "formation_energy_eV_per_atom": -1.192, "structure_is_by_analogy": true}, {"formula": "Fe14As", "space_group": "P-1", "share_of_atoms": 0.414, "formation_energy_eV_per_atom": -0.029, "structure_is_from": "our own calculations"}, {"formula": "FePu2N3", "space_group": "Immm", "share_of_atoms": 0.083, "formation_energy_eV_per_atom": -1.191, "structure_is_by_analogy": true}, {"formula": "PuAs", "space_group": "Fm-3m", "share_of_atoms": 0.028, "formation_energy_eV_per_atom": -1.414, "structure_is_from": "the Materials Project"}], "energy_above_that_mixture_meV_per_atom": 5}, "notes_on_the_results": {"notes": ["Through its 3 As and 4 N, Pu shares faces with 2 Pu, edges with 2 Pu and 10 Fe, and corners with 8 Pu and 6 Fe. Through its 3 As and 1 N, Fe shares edges with 5 Pu and 3 Fe, and corners with 3 Pu and 10 Fe (Fe–As/N–Fe 94 to 180°).", "The formation energy is relative to distorted δ-Pu (not its usual form, antiferromagnetic in r²SCAN, unlike the real metal), ferromagnetic bcc Fe, black As (not its usual form) and N₂ molecules."]}, "run_times": {"relaxation_and_ground_state": ["The learned potential PET-OMat, first guess at the structure, which DFT may not use (10 atoms): 11 s on 4 vCPUs (AMD EPYC).", "r²SCAN single point, 9 runs (10 atoms, spin-polarised): from 58 s (80 k-points) to 20 min (300 k-points, light settings) on 4 vCPUs (Intel Xeon), summing to 57 min.", "r²SCAN single point, 19 runs (spin-polarised): from 22 s (20 atoms, 150 k-points, light settings) to 5.8 min (10 atoms, 240 k-points, light settings) on 16 vCPUs, summing to 33 min.", "r²SCAN relaxation, 10 runs (spin-polarised): from 2.9 min (10 atoms, 800 k-points, 4 steps) to 13 min (10 atoms, 288 k-points, 11 steps) on 16 vCPUs (Intel Xeon), summing to 76 min.", "r²SCAN single point with band energies (10 atoms, 800 k-points, bands at 275 k-points, spin-polarised): 97 s on 16 vCPUs (Intel Xeon).", "r²SCAN single point with density of states (10 atoms, 144 k-points, 1,152-point k-mesh for the density of states, spin-polarised): 31 s on 16 vCPUs (Intel Xeon).", "r²SCAN+SOC single point with density of states (10 atoms, 144 k-points, 1,152-point k-mesh for the density of states): 4.3 min on 16 vCPUs (Intel Xeon).", "Together these used 35 vCPU-hours."]}}